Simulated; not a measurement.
{"formula": "Mo3Te4", "space_group": "R-3", "property": "surface energy and work function", "of": {"face": "(0 1 -1 2)", "termination": "Te, with half a plane of Te at 0.36 Å and Mo at 1.18 Å beneath it as cut"}, "method": {"name": "r²SCAN on a slab", "program": "dft", "known_error": "In our r²SCAN tests, work functions were 0.2 eV too low on average and up to 0.7 (37 faces of 16 crystals), and five elements' mean surface energies within 21% of measurement; compounds' are untested."}, "notes": ["The surface stress is rough: in our test on one face of a metal, it went from 0.8 to 1.9 N/m with the mesh and the thickness.", "The cut isn't flat, but goes round some atoms.", "The cut breaks 5.4 Mo–Te (2.89 Å) bonds per nm², for the two new faces together.", "The slab is bare and stoichiometric. A learned potential (PET-OMat) chose its cut and starting positions, from which r²SCAN relaxed it. A reconstruction may have been missed, and no other thickness was tried.", "The values leave out spin–orbit coupling."], "caution": "Some of these results are doubtful; see the notes after them.", "values": {"surface_energy_J_per_m2": 0.37, "work_function_eV": 5.22, "tensile_surface_stress_averaged_over_directions_N_per_m": 0.3, "outer_atoms_move_out_from_slab_middle_A": {"Te": -0.02}}, "structure": {"cell": {"a": 10.367, "c": 11.922}, "sites": [["Mo", "18f", 0.0132, 0.155, 0.4049], ["Te", "6c", 0, 0, 0.2149], ["Te", "18f", 0.0091, 0.371, 0.2536]], "relaxed_in": "r²SCAN", "starting_structure": "a measured one from the Crystallography Open Database", "slab": {"atoms": 42, "thickness_A": 14.9, "surface_cell": {"a": 7.18, "b": 10.37, "gamma": 90.0}}}, "ground_state": {"method": "r²SCAN", "program": "dft", "energy_above_hull_meV_per_atom": 0, "magnetic_order": "none"}, "notes_on_the_results": {"notes": ["The atoms of so soft a crystal can stay where the learned potential left them, with forces under the limit, so the outer atoms' moves are unsure.", "The remaining notes are on the crystal's structure and ground state.", "Its volume ends 6% larger than in the measured structure from which it began, which is beyond the usual error."]}, "run_times": {"this_property": ["The learned potential PET-OMat, first guess at the structure, which DFT may not use (14 atoms): 5 s on 4 vCPUs (AMD EPYC).", "The learned potential PET-OMat, screening and relaxations of candidate slabs, 3 runs (at most 112 atoms): from 49 s (1 face) to 4.6 min (15 faces) on 16 vCPUs (AMD EPYC), summing to 6.5 min.", "r²SCAN relaxation in a fixed cell, 3 runs (cell with vacuum): from 65 s (28 atoms, 36 k-points, 6 steps) to 1.9 min (42 atoms, 24 k-points, 8 steps) on 16 vCPUs (AMD EPYC), summing to 4.1 min.", "r²SCAN single point, 6 runs: from 45 s (14 atoms, 624 k-points) to 88 s (42 atoms, 48 k-points, cell with vacuum) on 16 vCPUs (AMD EPYC), summing to 5.6 min.", "Together these used 4.3 vCPU-hours.", "These runs were for 3 cuts of its faces together."]}}